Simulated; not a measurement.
{"formula": "Th2Mn12P7", "space_group": "P-6", "property": "orbital make-up of the electronic states", "method": {"name": "r²SCAN, with Löwdin's projections of the states", "program": "our DFT code", "known_error": "In our tests on 61 crystals, our DFT code and VASP agreed within 0.05 eV on a centre and 1 point on a share nine times in ten, but another choice of orbitals often changes a share by 10 to 60% of itself, and typically moves a centre by 0.1 eV, or by 0.3 for an early metal's d and 0.7 for a metal's p."}, "notes": ["Our DFT code projects the states on free atoms' orbitals, made orthogonal by Löwdin's method, and our own script averages over energy, so counts and shares are approximate.", "A shell's centre is the mean energy of the middle 80% of its filled states, over all its element's atoms, and its marks are the means around their 10% and 90% points. Its count includes its share of the bonds, so a formally empty shell has one too.", "Energies are from the Fermi level, and states are counted down to −12 eV, or −17 for Th 6d and P 3p. A shell may have gaps between its marks, so its centre is a mean and needn't be a level. Weight in a distant band can pull a mark far out, and the centre too.", "Densities of states are of both spins, and are converged to about 5%, except beside narrow peaks and in dips. Those at the Fermi level are averaged over about 0.1 eV, so beside a steep edge they take in its tail.", "The rest of the states lies in shells that aren't named, such as most elements' outer s, or in no orbital, as between the atoms. Most metals' empty p shells aren't projected on, so their neighbours' counts and shares take in part of that weight.", "The d shell of Th is wide enough to take in part of the neighbours' states, so its weight in the filled states and at the Fermi level can be too high.", "The f shell of Th is empty in the free atom, so its count is mixed in from other states, and its weight in the filled states and at the Fermi level depends much on the projection.", "These states are calculated without spin–orbit coupling, which would split Th 5f and Th 6d.", "The remaining notes are on the crystal's structure and ground state.", "r²SCAN can give a metal moments that are too large, or that the real one lacks, and can choose the wrong order.", "r²SCAN's large moments on Mn made several metals' volumes over 5% too large in our tests."], "caution": "The crystal's structure or ground state is in some doubt; see the notes after the results.", "structure": {"cell": {"a": 9.726, "c": 3.732}, "sites": [["Th", "1a", 0, 0, 0], ["Th", "1d", "1/3", "2/3", 0.5], ["Mn", "3j", 0.0978, 0.3822, 0], ["Mn", "3j", 0.3926, 0.216, 0], ["Mn", "3k", 0.0486, 0.7623, 0.5], ["Mn", "3k", 0.5393, 0.1077, 0.5], ["P", "1e", "2/3", "1/3", 0], ["P", "3j", 0.0768, 0.6206, 0], ["P", "3k", 0.2548, 0.0442, 0.5]], "relaxed_in": "r²SCAN", "starting_structure": "a calculated one from the Materials Project"}, "values": {"filled_shells": {"Th 6d": {"electrons_per_atom": 3.1, "centre_eV": -3.46, "lower_mark_eV": null, "upper_mark_eV": -0.6}, "Th 5f": {"electrons_per_atom": 0.7, "centre_eV": -2.1, "lower_mark_eV": -5.5, "upper_mark_eV": -0.2}, "Mn 3d": {"electrons_per_atom": 5.8, "centre_eV": -2.72, "lower_mark_eV": -5.1, "upper_mark_eV": -0.8}, "P 3p": {"electrons_per_atom": 3.9, "centre_eV": -4.74, "lower_mark_eV": -6.6, "upper_mark_eV": -1.7}}, "states_at_the_fermi_level_per_eV_per_atom": 0.52, "mean_states_per_eV_per_atom_in_ranges_from_the_fermi_level": {"−1.5 to 0 eV": 0.67, "−0.3 to 0 eV": 0.6, "0 to 0.3 eV": 0.47, "0 to 1.5 eV": 0.68}, "shares_at_the_fermi_level_percent": {"Mn 3d": 69, "Th 6d": 9, "P 3p": 6, "Th 5f": 5, "the rest": 12}, "states_at_the_fermi_level_per_eV_per_atom_of_its_element": {"Th 6d": 0.48, "Th 5f": 0.28, "Mn 3d": 0.62, "P 3p": 0.09}}, "ground_state": {"method": "r²SCAN", "program": "our DFT code", "energy_above_hull_meV_per_atom": 7, "magnetic_order": "antiferromagnetic"}, "notes_on_the_results": {"notes": ["Part of Th 6d lies far down, among the s bands, which pull its lower mark down to −9.5 eV, so that isn't given as a value.", "Within 1.5 eV of the Fermi level the density of states, per eV and atom and averaged over about 0.1 eV, is highest (0.99) at +1.45 eV. Within 1.5 eV of the Fermi level it is lowest (0.47) at +0.25 eV.", "The remaining notes are on the crystal's structure and ground state.", "A non-collinear magnetic order, of which none was calculated, is likely to be lower.", "In its magnetic order, a distortion strains the crystal by up to 0.3% and shifts atoms by up to 0.05 Å, which is averaged out in the structure that is given."]}, "run_times": {"this_property": ["Our DFT code, r²SCAN single point with density of states (42 atoms, 120 k-points, 504-point k-mesh for the density of states, spin-polarised): 35 min on 16 vCPUs (AMD EPYC)."]}}